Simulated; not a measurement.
{"formula": "Ti3InAl2", "space_group": "P4/mmm", "property": "plasma frequency and Fermi velocity", "method": {"name": "r²SCAN", "program": "The DFT code and BoltzTraP2 26.3.1", "known_error": "In our tests on 28 metals, its plasma frequencies missed the measured ones by 13% in the median and were mostly too high, most of all in the magnets Fe and FeSn, at 1.7 and 2.6 times the measured."}, "notes": ["BoltzTraP2 interpolated the bands from 468 irreducible k-points. The sums over the Fermi surface are at 300 K, without spin–orbit coupling. The plasma frequency is Drude's, unscreened. All electrons are taken to have one mean free path λ, which isn't calculated. Correlations that make electrons heavier are left out."], "values": {"plasma_frequency_eV": 4.21, "rms_fermi_velocity_1e5_m_per_s": 4.01, "resistivity_times_mean_free_path_1e-16_ohm_m2": 11.6, "lowest_plasma_frequency_eV": 2.32, "highest_plasma_frequency_eV": 4.89, "resistivity_times_mean_free_path_along_best_axis_1e-16_ohm_m2": 8.61, "resistivity_times_mean_free_path_along_worst_axis_1e-16_ohm_m2": 39.5}, "structure": {"cell": {"a": 2.883, "c": 12.278}, "sites": [["Ti", "1a", 0, 0, 0], ["Ti", "2g", 0, 0, 0.3161], ["In", "1d", 0.5, 0.5, 0.5], ["Al", "2h", 0.5, 0.5, 0.1597]], "relaxed_in": "r²SCAN", "starting_structure": "a calculated one from the Alexandria database"}, "ground_state": {"method": "r²SCAN", "program": "dft", "energy_above_hull_meV_per_atom": 4, "magnetic_order": "none"}, "notes_on_the_results": {"notes": ["The plasma frequency is 4.89 eV in the ab plane and 2.32 along c, with a root mean square of 4.21. On their own k-mesh, these sums have 0.72 states per eV and atom at the Fermi level.", "The resistivity times λ is 8.61 × 10⁻¹⁶ Ω m² in the ab plane and 39.5 along c, with a harmonic mean of 11.6."]}, "run_times": {"this_property": ["r²SCAN single point with band energies, 4 runs (6 atoms, 484 k-points): from 11 s (bands at 90 k-points) to 16 s (bands at 320 k-points) on 4 vCPUs (AMD EPYC), summing to 53 s.", "r²SCAN single point with band energies (6 atoms, 484 k-points, bands at 468 k-points): 6 s on 16 vCPUs (AMD EPYC).", "BoltzTraP2, band interpolation and Boltzmann transport, 3 runs (6 atoms): from 4 s (4 bands, 90 irreducible k-points) to 8 s (5 bands, 207 irreducible k-points) on 4 vCPUs (AMD EPYC), summing to 16 s.", "Together these used 6.2 vCPU-minutes."]}}